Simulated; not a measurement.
{"material": "amorphous SiO₂/largely crystalline HfO₂ with an oxide layer of 50% Nb and 50% Sn", "family": "dipole layers between amorphous silica and largely crystalline hafnia", "design": {"dopant": "Sn", "codopant": "Nb", "share": 50}, "added_cations_1e14_per_cm2": {"Nb": 3.63, "Sn": 3.63}, "method": "Learned potentials made this structure. NEP89 quenched the two films, and PET-MAD relaxed them, and then, with every mass set to 25 u, melted the middle of the stack at 5000 K, held it at 3200 K for 4.5 ps, cooled it to 1400 K in 9 ps and then to 100 K, and relaxed it. r²SCAN at 500 eV (PAW, Γ point, dipole correction) then relaxed it for up to 12 steps, towards 0.12 eV/Å. Atoms tagged 0 stayed where the potentials put them, and those tagged 2 moved as one body. The undoped stacks' and crystalline oxides' values were calculated beforehand in the DFT code, with the same PAW files. A threshold shift is the vacuum step of a blank, which is the same stack with a layer of HfO₂, less this stack's.", "check_against_measurements": "This method missed its check: for six elements, differences between mean shifts were 0.32 V off, where 0.25 was allowed and predicting no change gives 0.44. That supports a large change's direction, and not its size. The other quantities are unchecked. No measured shift was compared for Nb. No measured shift was compared for Sn.", "limits": "There is no silicon channel, gate metal or fixed charge, and the layer was put at the interface by hand. The potentials have no explicit long-range electrostatics. PET-MAD's energies favour large dipoles more than r²SCAN's do, so it probably exaggerates differences between layers. The slab's free faces can set its gap. The melt's height is fixed by an assumed volume for each oxide, which the added thickness mostly repeats.", "note": "This is one small glass. Its step scatters from glass to glass by 0.6 to 1.2 V, depending on the layer, so only the mean of many is a prediction. A state's shares are as the DFT code divides it among the atoms, and another division would give other shares.", "zero_of_the_shifts": "The blank only adds HfO₂ to HfO₂, which should shift nothing, yet its vacuum step lies 0.26 ± 0.05 V from that of the stack with no layer, for an unknown cause. So the zero of these shifts is unsure by about that much, and those from the blank were mostly more negative than the measured ones. This layer's mean shift is negative from the blank and positive from the stack with no layer, so the calculation doesn't show which way it moves a threshold.", "threshold_shift_of_all_cells_V": {"mean": -0.095, "standard_error": 0.073, "cells": 119, "mean_from_the_stack_with_no_layer": 0.182}, "r2SCAN": {"vacuum_step_hafnia_less_silica_eV": -0.289, "slab_gap_eV": 2.446, "highest_filled_state_shares": {"O": 0.95, "Si": 0.0, "Hf": 0.05, "Sn": 0.0, "Nb": 0.0}, "lowest_empty_state_shares": {"O": 0.57, "Si": 0.02, "Hf": 0.02, "Sn": 0.3, "Nb": 0.08}, "threshold_shift_V": -1.388, "largest_force_left_eV_per_angstrom": 0.114, "dopants": {"Nb": {"effective_coordination_number": 4.15, "oxygen_bond_angstrom": 1.891, "share_of_its_oxygens_on_Si": 0.0, "share_of_its_oxygens_on_Hf": 0.71}, "Sn": {"effective_coordination_number": 4.63, "oxygen_bond_angstrom": 2.007, "share_of_its_oxygens_on_Si": 0.4, "share_of_its_oxygens_on_Hf": 0.33}}, "Si_O_Si_bridges": 45, "oxygens_on_one_Si": 6, "O_O_bonds": 0}, "structure_from_the_learned_potentials": {"cell_angstrom": [10.5, 10.5, 30.0], "elements": "O O O O Si O O Si Si Si O O Si O O O O Si Si O O O O O Si Si O Si O O O O O Si Si Si O Si Si Si Si O O O O O O Si O O O O O O O O O O Si Si Si O O Si O O Si O O O Si O O O Hf O O Hf O O O Hf O O Hf O Hf Hf O O O O Hf Hf Hf O O O Hf Hf O O O O O O O Hf Hf Hf Hf O O Hf Hf O O O O Hf O O Hf Hf O Hf O Hf O O O Hf O O O O O O Hf O O O O O O Sn O O O O O O O O Nb O O Sn Nb Nb O Sn O O O O Sn O Nb O", "tags": "01001011111001110110111010011010100000000111001001101010000100000110111021211212122221222112111221122222221111111222111112112112121212122222121111111111111111111111111111", "positions_angstrom": [[6.782, 2.084, 7.677], [0.65, 6.842, 10.681], [2.41, 1.189, 8.474], [6.141, 0.869, 5.438], [9.626, 7.255, 14.72], [6.708, 7.78, 6.706], [6.928, 6.57, 10.635], [0.326, 0.926, 11.586], [0.123, 5.405, 9.953], [5.309, 9.32, 11.034], [6.633, 2.186, 16.189], [4.824, 8.987, 5.558], [7.979, 6.825, 7.124], [7.496, 1.904, 12.506], [4.956, 7.927, 11.803], [0.449, 4.642, 13.267], [10.348, 5.186, 8.359], [2.716, 0.194, 9.79], [7.695, 7.823, 9.877], [9.706, 1.882, 8.08], [1.829, 0.762, 10.992], [8.87, 8.24, 10.903], [9.218, 5.534, 10.822], [5.014, 4.557, 7.874], [6.198, 1.416, 11.695], [10.426, 5.354, 6.744], [1.465, 5.712, 6.292], [1.184, 3.756, 12.154], [2.201, 9.224, 9.437], [2.702, 5.34, 8.57], [1.015, 4.212, 10.599], [10.083, 3.88, 6.187], [0.444, 2.339, 12.321], [9.359, 0.531, 8.914], [7.016, 2.098, 6.064], [4.957, 0.007, 6.166], [5.346, 5.989, 5.616], [6.513, 0.741, 8.534], [1.21, 9.049, 8.198], [5.143, 7.518, 6.226], [9.977, 2.309, 6.533], [6.451, 8.93, 9.93], [10.484, 10.343, 12.73], [2.785, 3.744, 12.495], [9.336, 6.486, 6.248], [7.905, 10.429, 8.553], [5.02, 2.412, 12.201], [2.366, 6.455, 7.443], [0.948, 1.643, 6.198], [5.888, 10.329, 12.233], [6.311, 1.297, 10.08], [7.331, 5.355, 7.313], [5.08, 5.163, 12.146], [8.602, 1.874, 5.724], [4.087, 3.671, 10.203], [1.222, 7.476, 7.988], [6.362, 3.542, 5.664], [3.753, 7.246, 7.089], [2.174, 0.802, 6.878], [5.42, 6.462, 11.209], [5.979, 4.816, 6.594], [10.334, 9.829, 8.473], [5.356, 10.391, 7.763], [4.13, 4.898, 9.191], [1.809, 9.721, 6.85], [3.107, 1.102, 16.667], [4.239, 3.773, 11.821], [3.577, 0.885, 6.058], [9.655, 0.877, 10.461], [4.928, 0.895, 14.738], [9.714, 6.97, 11.513], [8.545, 7.534, 8.444], [7.665, 5.685, 22.736], [9.334, 6.932, 20.924], [2.413, 6.804, 23.033], [9.006, 9.664, 20.769], [2.497, 8.757, 16.83], [9.415, 1.553, 23.034], [6.0, 9.538, 20.728], [7.663, 8.212, 22.544], [5.897, 9.504, 16.515], [4.163, 4.221, 24.133], [4.155, 2.964, 22.55], [5.914, 8.177, 24.496], [2.413, 1.556, 23.034], [5.928, 6.735, 16.742], [5.915, 6.803, 23.028], [4.162, 9.47, 24.131], [2.416, 5.37, 24.562], [9.843, 1.428, 20.823], [10.106, 2.542, 18.198], [0.66, 8.211, 22.546], [7.472, 0.592, 20.265], [4.452, 2.97, 20.344], [5.672, 5.778, 19.195], [5.916, 5.369, 24.556], [0.661, 2.962, 22.552], [5.836, 1.618, 20.967], [1.349, 1.758, 17.257], [5.914, 1.554, 23.032], [9.414, 2.926, 24.504], [2.411, 8.178, 24.502], [5.913, 0.118, 24.559], [2.414, 0.12, 24.56], [4.163, 0.439, 22.74], [7.663, 2.961, 22.548], [5.817, 7.002, 20.871], [7.415, 8.329, 17.342], [7.681, 8.143, 20.472], [0.599, 9.966, 20.598], [4.187, 8.582, 20.519], [9.904, 4.421, 19.975], [4.187, 10.293, 10.377], [0.663, 9.466, 24.131], [7.664, 9.466, 24.129], [9.414, 0.116, 24.561], [3.264, 6.247, 16.293], [4.871, 2.029, 18.582], [1.152, 5.811, 18.339], [0.675, 6.509, 20.097], [2.021, 3.055, 18.694], [7.664, 0.436, 22.742], [2.559, 4.731, 17.495], [0.603, 9.159, 17.393], [9.413, 8.175, 24.499], [0.677, 2.791, 20.286], [7.446, 9.73, 18.774], [7.665, 4.22, 24.129], [6.97, 4.615, 17.977], [9.413, 5.369, 24.558], [5.85, 4.33, 20.492], [0.664, 4.218, 24.135], [2.439, 2.064, 20.954], [5.913, 2.929, 24.5], [0.605, 8.349, 19.339], [0.664, 0.435, 22.741], [0.666, 5.684, 22.742], [2.412, 2.928, 24.506], [9.416, 6.802, 23.029], [4.155, 8.214, 22.546], [8.083, 7.151, 15.39], [4.163, 5.687, 22.741], [3.914, 4.797, 18.963], [9.325, 8.45, 17.35], [7.735, 2.292, 19.193], [7.211, 5.337, 16.064], [0.278, 0.371, 16.206], [7.726, 0.003, 14.562], [4.552, 8.431, 14.708], [0.884, 0.267, 18.714], [0.014, 6.122, 15.412], [1.365, 3.502, 16.139], [4.164, 3.692, 16.422], [2.454, 6.865, 20.909], [5.79, 9.86, 14.671], [9.451, 2.234, 14.693], [8.955, 4.306, 16.601], [9.767, 0.099, 14.519], [4.767, 2.039, 16.754], [8.705, 3.691, 18.576], [4.552, 6.278, 9.878], [7.462, 2.372, 14.432], [7.428, 7.007, 18.828], [9.541, 7.088, 13.1], [2.586, 9.702, 20.709], [7.242, 4.356, 14.366], [10.333, 4.161, 15.08], [10.296, 8.704, 15.02], [4.071, 7.819, 16.59], [4.448, 7.758, 18.599]]}, "structure_after_r2SCAN": {"cell_angstrom": [10.5, 10.5, 30.0], "elements": "O O O O Si O O Si Si Si O O Si O O O O Si Si O O O O O Si Si O Si O O O O O Si Si Si O Si Si Si Si O O O O O O Si O O O O O O O O O O Si Si Si O O Si O O Si O O O Si O O O Hf O O Hf O O O Hf O O Hf O Hf Hf O O O O Hf Hf Hf O O O Hf Hf O O O O O O O Hf Hf Hf Hf O O Hf Hf O O O O Hf O O Hf Hf O Hf O Hf O O O Hf O O O O O O Hf O O O O O O Sn O O O O O O O O Nb O O Sn Nb Nb O Sn O O O O Sn O Nb O", "tags": "01001011111001110110111010011010100000000111001001101010000100000110111021211212122221222112111221122222221111111222111112112112121212122222121111111111111111111111111111", "positions_angstrom": [[6.782, 2.084, 7.677], [0.708, 6.916, 10.575], [2.41, 1.189, 8.474], [6.141, 0.869, 5.438], [10.064, 7.401, 14.684], [6.708, 7.78, 6.706], [6.95, 6.558, 10.611], [0.37, 0.982, 11.537], [0.179, 5.451, 9.936], [5.365, 9.343, 11.058], [7.12, 2.345, 16.162], [4.824, 8.987, 5.558], [7.979, 6.825, 7.124], [7.627, 1.968, 12.469], [5.006, 7.94, 11.799], [0.588, 4.722, 13.19], [10.348, 5.186, 8.359], [2.754, 0.2, 9.791], [7.716, 7.821, 9.887], [9.706, 1.882, 8.08], [1.877, 0.824, 10.962], [8.887, 8.247, 10.912], [9.32, 5.576, 10.876], [5.014, 4.557, 7.874], [6.316, 1.45, 11.697], [10.426, 5.354, 6.744], [1.465, 5.712, 6.292], [1.265, 3.795, 12.083], [2.219, 9.24, 9.424], [2.702, 5.34, 8.57], [1.137, 4.297, 10.544], [10.083, 3.88, 6.187], [0.418, 2.439, 12.18], [9.359, 0.531, 8.914], [7.016, 2.098, 6.064], [4.957, 0.007, 6.166], [5.346, 5.989, 5.616], [6.513, 0.741, 8.534], [1.21, 9.049, 8.198], [5.143, 7.518, 6.226], [9.977, 2.309, 6.533], [6.486, 8.94, 9.935], [10.617, 10.424, 12.706], [2.848, 3.67, 12.466], [9.336, 6.486, 6.248], [7.905, 10.429, 8.553], [5.128, 2.433, 12.184], [2.366, 6.455, 7.443], [0.948, 1.643, 6.198], [6.02, 10.36, 12.217], [6.351, 1.315, 10.075], [7.331, 5.355, 7.313], [5.11, 5.168, 12.134], [8.602, 1.874, 5.724], [4.121, 3.666, 10.192], [1.222, 7.476, 7.988], [6.362, 3.542, 5.664], [3.753, 7.246, 7.089], [2.174, 0.802, 6.878], [5.442, 6.472, 11.201], [5.979, 4.816, 6.594], [10.334, 9.829, 8.473], [5.356, 10.391, 7.763], [4.13, 4.898, 9.191], [1.809, 9.721, 6.85], [3.589, 1.276, 16.628], [4.306, 3.76, 11.809], [3.577, 0.885, 6.058], [9.668, 0.862, 10.453], [5.392, 1.112, 14.698], [9.833, 7.04, 11.496], [8.545, 7.534, 8.444], [8.222, 5.979, 22.674], [9.883, 7.194, 20.86], [2.97, 7.098, 22.971], [9.535, 9.921, 20.698], [2.957, 8.916, 16.802], [9.972, 1.846, 22.972], [6.537, 9.816, 20.659], [8.22, 8.505, 22.482], [6.323, 9.655, 16.488], [4.72, 4.514, 24.071], [4.712, 3.258, 22.488], [6.471, 8.471, 24.434], [2.97, 1.849, 22.972], [6.385, 6.907, 16.715], [6.472, 7.097, 22.966], [4.72, 9.764, 24.069], [2.973, 5.664, 24.501], [10.421, 1.694, 20.766], [10.591, 2.802, 18.106], [1.218, 8.504, 22.485], [7.978, 0.796, 20.2], [4.997, 3.209, 20.289], [6.16, 6.02, 19.144], [6.474, 5.663, 24.495], [1.219, 3.255, 22.49], [6.389, 1.893, 20.907], [1.83, 1.941, 17.204], [6.472, 1.847, 22.971], [9.972, 3.219, 24.443], [2.968, 8.471, 24.44], [6.471, 0.411, 24.498], [2.972, 0.413, 24.499], [4.72, 0.732, 22.679], [8.22, 3.255, 22.487], [6.363, 7.276, 20.807], [7.916, 8.498, 17.281], [8.24, 8.361, 20.404], [1.137, 10.225, 20.572], [4.738, 8.859, 20.462], [10.421, 4.67, 19.916], [4.219, 10.293, 10.403], [1.221, 9.76, 24.07], [8.222, 9.759, 24.068], [9.972, 0.41, 24.499], [3.76, 6.433, 16.243], [5.368, 2.225, 18.53], [1.697, 6.05, 18.287], [1.222, 6.746, 20.048], [2.502, 3.261, 18.596], [8.222, 0.73, 22.681], [3.059, 4.921, 17.431], [1.093, 9.347, 17.392], [9.97, 8.468, 24.437], [1.213, 3.069, 20.239], [7.979, 9.918, 18.695], [8.223, 4.513, 24.068], [7.432, 4.806, 17.936], [9.97, 5.662, 24.497], [6.371, 4.6, 20.443], [1.222, 4.512, 24.074], [2.99, 2.361, 20.887], [6.47, 3.222, 24.439], [1.135, 8.59, 19.321], [1.222, 0.728, 22.68], [1.223, 5.977, 22.681], [2.97, 3.222, 24.444], [9.973, 7.096, 22.968], [4.712, 8.507, 22.485], [8.545, 7.275, 15.386], [4.72, 5.981, 22.68], [4.418, 4.997, 18.895], [9.832, 8.603, 17.301], [8.246, 2.507, 19.139], [7.626, 5.488, 16.026], [0.742, 0.545, 16.162], [8.12, 0.079, 14.542], [4.974, 8.604, 14.667], [1.376, 0.497, 18.664], [0.509, 6.278, 15.312], [1.847, 3.673, 16.04], [4.667, 3.884, 16.348], [2.998, 7.11, 20.846], [6.202, 10.035, 14.654], [9.808, 2.357, 14.664], [9.386, 4.507, 16.545], [10.139, 0.231, 14.556], [5.241, 2.224, 16.707], [9.191, 3.917, 18.546], [4.56, 6.277, 9.878], [7.834, 2.534, 14.359], [7.953, 7.202, 18.767], [9.845, 7.234, 13.072], [3.13, 9.967, 20.638], [7.612, 4.516, 14.321], [10.757, 4.313, 15.079], [10.734, 8.85, 14.951], [4.552, 8.014, 16.552], [4.959, 7.983, 18.558]]}, "run_times": ["melt and quench of 2 cells with the learned potential PET-MAD, 64 runs (170 atoms): 2,131 to 8,545 s each on 4 vCPUs (AMD EPYC, Intel Xeon).", "r²SCAN relaxation, 128 runs (170 atoms): 104 to 881 s each on 16 vCPUs (AMD EPYC, Intel Xeon).", "HSE06 single point, 3 runs (170 atoms): 659 to 1,040 s each on 16 vCPUs (AMD EPYC, Intel Xeon)."]}